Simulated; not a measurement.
{"series": "Wet etching of GeH₃–SiH₃, with 3 further water molecules", "what_changes": "the etchant", "about": "These values are gathered from the members' own records, and the series may have further members that aren't given here. A pair of members is compared in the methods that have both. The methods disagree on it if two put it in opposite orders, each by more than any stated margin, and it's otherwise too close to tell if one is within that margin. Signs are counted likewise. A percentage is null where the mean size is within the margin. Agreement between methods doesn't show that they're right.", "quantities": [{"quantity": "the free-energy barrier at 25 °C, in kJ/mol, as the largest rise from the separate reactants, their complex or an intermediate", "methods_and_checks": ["Each cluster is a free molecule, whose name gives the bond that breaks after a dash, or as atoms 1 and 2 of its SMILES, and one step's rate isn't a film's etch rate. The functionals' values are def2-TZVPD single points by PySCF 2.15.1, in SMD water unless another continuum is named, on B3LYP-D4's structures, which a learned potential proposed, and with B3LYP-D4's vibrations. Any CCSD(T) is Psi4 1.11's DLPNO, with MP2's correction to the basis limit and ωB97M-V's solvation. The separate reactants are the cluster alone, and the etchant with its waters, each at 1 mol/L but for water, which is pure. Every method's barrier is along the path whose top is the lowest found by ωB97M-V, though it may start from a minimum beside that path, and every method's highest free energy is on that same path, which needn't be the lowest by the other methods. These calculations missed their check against measurements. ωB97M-V's barriers are 13 kJ/mol (17%) off on average for molecules in water, and order 49 of 53 clearly different pairs rightly, but its differences are about as far off as the measured ones are large. Against films' etch rates it's 27 kJ/mol (30%) off for Si, Ge and their compounds, and 44 (54%) too low for metals' oxides. It orders only 24 of 35 clear pairs of films rightly, and wrongly makes nitride faster than silica in dilute HF, and Ge slower than Si in H₂O₂.", {"for": ["OH⁻", "H₃O⁺ (hydrolysis)", "water, helped by H₃PO₄", "water, helped by NH₃", "OH⁻ with N(CH₃)₄⁺"], "about": "Water's own path also runs in such a bath, so a barrier above water's doesn't mean that this etchant slows the step."}, {"for": ["HF with H₃O⁺", "F⁻ with NH₄⁺", "HF₂⁻ with NH₄⁺", "OH⁻ with N(CH₃)₄⁺", "H₂O₂ with HF, as an oxidant", "H₂O₂ with F⁻, as an oxidant", "H₂O₂ with NH₃, as an oxidant", "H₂O₂ with HCl, as an oxidant", "peracetic acid with HF, as an oxidant", "H₂SO₅, as an oxidant"], "about": "The etchant's parts start together, and the cost of bringing them together from a dilute bath is left out."}, {"for": ["H₂O₂, as an oxidant", "HO₂⁻, as an oxidant", "peracetic acid, as an oxidant", "H₂O₂ with HF, as an oxidant", "H₂O₂ with F⁻, as an oxidant", "H₂O₂ with NH₃, as an oxidant", "H₂O₂ with HCl, as an oxidant", "peracetic acid with HF, as an oxidant", "H₂SO₅, as an oxidant"], "about": "In our oxidations by peroxides, ωB97M-V is on average 14 kJ/mol (about 12% of the barrier) above CCSD(T) at 100 highest saddles whose O–O is over 1.7 Å, by up to 49, but on average level with it at 292 shorter ones. So a barrier with a long O–O is probably too high, and its choice between two mechanisms with unlike O–O lengths is unreliable."}, {"for": ["H₂O₂, as an oxidant", "HO₂⁻, as an oxidant", "peracetic acid, as an oxidant", "H₂O₂ with HF, as an oxidant", "H₂O₂ with F⁻, as an oxidant", "H₂O₂ with NH₃, as an oxidant", "H₂O₂ with HCl, as an oxidant", "peracetic acid with HF, as an oxidant", "H₂SO₅, as an oxidant", "ClO⁻, as an oxidant"], "about": "The products' complex is the lowest oxidised form that was found, which may lie further steps beyond the last saddle."}, {"for": ["ClO⁻, as an oxidant"], "about": "The search sought only the transfer of the oxidant's O, and not of its Cl, which may be much faster."}], "members": [{"member": "water", "note": "Direct.", "ωB97M-V": 195.6, "PBE0-D3(BJ)": 194.1, "r²SCAN-D4": 195.5, "LC-ωPBE-D3(BJ)": 207.3, "CCSD(T)": 213.7, "ωB97M-V in C-PCM": 210.5}, {"member": "OH⁻", "note": "Direct.", "ωB97M-V": 112.9, "PBE0-D3(BJ)": 113.7, "r²SCAN-D4": 115.6, "LC-ωPBE-D3(BJ)": 128.0, "CCSD(T)": 123.3, "ωB97M-V in C-PCM": 108.7}, {"member": "H₃O⁺ (hydrolysis)", "note": "Direct.", "ωB97M-V": 203.7, "PBE0-D3(BJ)": 195.3, "r²SCAN-D4": 187.7, "LC-ωPBE-D3(BJ)": 209.6, "CCSD(T)": 215.3, "ωB97M-V in C-PCM": 208.0}, {"member": "HF", "note": "Direct.", "ωB97M-V": 169.6, "PBE0-D3(BJ)": 168.1, "r²SCAN-D4": 166.6, "LC-ωPBE-D3(BJ)": 177.5, "CCSD(T)": 186.8, "ωB97M-V in C-PCM": 185.1}, {"member": "F⁻", "note": "Direct.", "ωB97M-V": 162.4, "PBE0-D3(BJ)": 163.5, "r²SCAN-D4": 164.2, "LC-ωPBE-D3(BJ)": 180.2, "CCSD(T)": 181.6, "ωB97M-V in C-PCM": 159.3}, {"member": "HF₂⁻", "note": "Direct.", "ωB97M-V": 171.7, "PBE0-D3(BJ)": 170.7, "r²SCAN-D4": 165.9, "LC-ωPBE-D3(BJ)": 185.6, "CCSD(T)": 188.5, "ωB97M-V in C-PCM": 170.9}, {"member": "HF with H₃O⁺", "note": "Direct. Its zero leaves out the coming together of HF and H₃O⁺ from a dilute bath, whose free energy is +21 kJ/mol by ωB97M-V at 1 mol/L, from three waters round each.", "ωB97M-V": 190.7, "PBE0-D3(BJ)": 186.5, "r²SCAN-D4": 182.5, "LC-ωPBE-D3(BJ)": 199.2, "CCSD(T)": 206.1, "ωB97M-V in C-PCM": 208.7}, {"member": "F⁻ with NH₄⁺", "note": "Direct. Its zero leaves out the coming together of F⁻ and NH₄⁺ from a dilute bath, whose free energy is −6 kJ/mol by ωB97M-V at 1 mol/L, from three waters round each. Its record lists a doubt.", "ωB97M-V": 175.2, "PBE0-D3(BJ)": 177.1, "r²SCAN-D4": 180.3, "LC-ωPBE-D3(BJ)": 194.2, "CCSD(T)": 190.4, "ωB97M-V in C-PCM": 178.9}, {"member": "HF₂⁻ with NH₄⁺", "note": "Direct. Its zero leaves out the coming together of HF₂⁻ and NH₄⁺ from a dilute bath, whose free energy is +11 kJ/mol by ωB97M-V at 1 mol/L, from three waters round each.", "ωB97M-V": 161.5, "PBE0-D3(BJ)": 163.0, "r²SCAN-D4": 158.0, "LC-ωPBE-D3(BJ)": 172.0, "ωB97M-V in C-PCM": 170.5}, {"member": "water, helped by H₃PO₄", "note": "Direct.", "ωB97M-V": 194.0, "PBE0-D3(BJ)": 185.2, "r²SCAN-D4": 179.5, "LC-ωPBE-D3(BJ)": 198.1, "ωB97M-V in C-PCM": 203.8}, {"member": "water, helped by NH₃", "note": "Direct. Its record lists a doubt.", "ωB97M-V": 150.2, "PBE0-D3(BJ)": 149.4, "r²SCAN-D4": 151.3, "LC-ωPBE-D3(BJ)": 161.4, "ωB97M-V in C-PCM": 156.6}, {"member": "OH⁻ with N(CH₃)₄⁺", "note": "Direct. Its zero leaves out the coming together of C₄H₁₂N⁺ and OH⁻ from a dilute bath, whose free energy is +6 kJ/mol by ωB97M-V at 1 mol/L, from three waters round each.", "ωB97M-V": 108.3, "PBE0-D3(BJ)": 104.7, "r²SCAN-D4": 109.9, "LC-ωPBE-D3(BJ)": 116.9, "ωB97M-V in C-PCM": 100.8}, {"member": "NH₂O⁻", "note": "Direct.", "ωB97M-V": 127.7, "PBE0-D3(BJ)": 128.7, "r²SCAN-D4": 123.3, "LC-ωPBE-D3(BJ)": 138.0, "CCSD(T)": 139.5, "ωB97M-V in C-PCM": 129.1}, {"member": "H₂O₂, as an oxidant", "note": "Oxidation in several steps.", "ωB97M-V": 137.8, "PBE0-D3(BJ)": 121.7, "r²SCAN-D4": 89.3, "LC-ωPBE-D3(BJ)": 157.1, "CCSD(T)": 142.2, "ωB97M-V in C-PCM": 141.8}, {"member": "HO₂⁻, as an oxidant", "note": "Oxidation in several steps.", "ωB97M-V": 60.6, "PBE0-D3(BJ)": 53.6, "r²SCAN-D4": 42.9, "LC-ωPBE-D3(BJ)": 85.0, "CCSD(T)": 52.1, "ωB97M-V in C-PCM": 47.9}, {"member": "peracetic acid, as an oxidant", "note": "Oxidation in one step.", "ωB97M-V": 113.8, "PBE0-D3(BJ)": 100.3, "r²SCAN-D4": 72.4, "LC-ωPBE-D3(BJ)": 131.8, "ωB97M-V in C-PCM": 129.2}, {"member": "H₂O₂ with HF, as an oxidant", "note": "Oxidation in several steps. Its zero leaves out the coming together of HF and H₂O₂ from a dilute bath, whose free energy is +10 kJ/mol by ωB97M-V at 1 mol/L, from three waters round each.", "ωB97M-V": 128.4, "PBE0-D3(BJ)": 113.6, "LC-ωPBE-D3(BJ)": 145.0, "ωB97M-V in C-PCM": 138.4}, {"member": "H₂O₂ with F⁻, as an oxidant", "note": "Oxidation in several steps. Its zero leaves out the coming together of F⁻ and H₂O₂ from a dilute bath, whose free energy is −6 kJ/mol by ωB97M-V at 1 mol/L, from three waters round each.", "ωB97M-V": 113.4, "PBE0-D3(BJ)": 110.4, "r²SCAN-D4": 77.3, "LC-ωPBE-D3(BJ)": 155.6, "ωB97M-V in C-PCM": 100.3}, {"member": "H₂O₂ with NH₃, as an oxidant", "note": "Oxidation in several steps. Its zero leaves out the coming together of NH₃ and H₂O₂ from a dilute bath, whose free energy is +3 kJ/mol by ωB97M-V at 1 mol/L, from three waters round each.", "ωB97M-V": 82.6, "PBE0-D3(BJ)": 73.8, "r²SCAN-D4": 54.0, "LC-ωPBE-D3(BJ)": 103.0, "ωB97M-V in C-PCM": 83.9}, {"member": "H₂O₂ with HCl, as an oxidant", "note": "Oxidation in one step. Its zero leaves out the coming together of Cl⁻, H₃O⁺ and H₂O₂ from a dilute bath, whose free energy is +42 kJ/mol by ωB97M-V at 1 mol/L, from three waters round each. Its record lists a doubt.", "ωB97M-V": 136.9, "PBE0-D3(BJ)": 130.2, "LC-ωPBE-D3(BJ)": 152.9, "ωB97M-V in C-PCM": 143.3}, {"member": "peracetic acid with HF, as an oxidant", "note": "Oxidation in one step. Its zero leaves out the coming together of C₂H₄O₃ and HF from a dilute bath, whose free energy is +7 kJ/mol by ωB97M-V at 1 mol/L, from three waters round each.", "ωB97M-V": 120.3, "PBE0-D3(BJ)": 104.1, "r²SCAN-D4": 74.6, "LC-ωPBE-D3(BJ)": 138.0, "ωB97M-V in C-PCM": 132.5}, {"member": "H₂SO₅, as an oxidant", "note": "Oxidation in one step. Its zero leaves out the coming together of HSO₅⁻ and H₃O⁺ from a dilute bath, whose free energy is +20 kJ/mol by ωB97M-V at 1 mol/L, from three waters round each. Its record lists a doubt.", "ωB97M-V": 131.5, "PBE0-D3(BJ)": 114.9, "r²SCAN-D4": 87.9, "LC-ωPBE-D3(BJ)": 145.5, "ωB97M-V in C-PCM": 151.4}, {"member": "ClO⁻, as an oxidant", "note": "Oxidation in one step. Its record lists a doubt.", "ωB97M-V": 61.9, "PBE0-D3(BJ)": 54.0, "r²SCAN-D4": 31.8, "LC-ωPBE-D3(BJ)": 84.2, "CCSD(T)": 59.8, "ωB97M-V in C-PCM": 58.8}]}, {"quantity": "the path's highest free energy above the separate reactants at 25 °C, in kJ/mol", "methods_and_checks": ["Each cluster is a free molecule, whose name gives the bond that breaks after a dash, or as atoms 1 and 2 of its SMILES, and one step's rate isn't a film's etch rate. The functionals' values are def2-TZVPD single points by PySCF 2.15.1, in SMD water unless another continuum is named, on B3LYP-D4's structures, which a learned potential proposed, and with B3LYP-D4's vibrations. Any CCSD(T) is Psi4 1.11's DLPNO, with MP2's correction to the basis limit and ωB97M-V's solvation. The separate reactants are the cluster alone, and the etchant with its waters, each at 1 mol/L but for water, which is pure. Every method's barrier is along the path whose top is the lowest found by ωB97M-V, though it may start from a minimum beside that path, and every method's highest free energy is on that same path, which needn't be the lowest by the other methods. These calculations missed their check against measurements. ωB97M-V's barriers are 13 kJ/mol (17%) off on average for molecules in water, and order 49 of 53 clearly different pairs rightly, but its differences are about as far off as the measured ones are large. Against films' etch rates it's 27 kJ/mol (30%) off for Si, Ge and their compounds, and 44 (54%) too low for metals' oxides. It orders only 24 of 35 clear pairs of films rightly, and wrongly makes nitride faster than silica in dilute HF, and Ge slower than Si in H₂O₂.", {"for": ["OH⁻", "H₃O⁺ (hydrolysis)", "water, helped by H₃PO₄", "water, helped by NH₃", "OH⁻ with N(CH₃)₄⁺"], "about": "Water's own path also runs in such a bath, so a barrier above water's doesn't mean that this etchant slows the step."}, {"for": ["HF with H₃O⁺", "F⁻ with NH₄⁺", "HF₂⁻ with NH₄⁺", "OH⁻ with N(CH₃)₄⁺", "H₂O₂ with HF, as an oxidant", "H₂O₂ with F⁻, as an oxidant", "H₂O₂ with NH₃, as an oxidant", "H₂O₂ with HCl, as an oxidant", "peracetic acid with HF, as an oxidant", "H₂SO₅, as an oxidant"], "about": "The etchant's parts start together, and the cost of bringing them together from a dilute bath is left out."}, {"for": ["H₂O₂, as an oxidant", "HO₂⁻, as an oxidant", "peracetic acid, as an oxidant", "H₂O₂ with HF, as an oxidant", "H₂O₂ with F⁻, as an oxidant", "H₂O₂ with NH₃, as an oxidant", "H₂O₂ with HCl, as an oxidant", "peracetic acid with HF, as an oxidant", "H₂SO₅, as an oxidant"], "about": "In our oxidations by peroxides, ωB97M-V is on average 14 kJ/mol (about 12% of the barrier) above CCSD(T) at 100 highest saddles whose O–O is over 1.7 Å, by up to 49, but on average level with it at 292 shorter ones. So a barrier with a long O–O is probably too high, and its choice between two mechanisms with unlike O–O lengths is unreliable."}, {"for": ["H₂O₂, as an oxidant", "HO₂⁻, as an oxidant", "peracetic acid, as an oxidant", "H₂O₂ with HF, as an oxidant", "H₂O₂ with F⁻, as an oxidant", "H₂O₂ with NH₃, as an oxidant", "H₂O₂ with HCl, as an oxidant", "peracetic acid with HF, as an oxidant", "H₂SO₅, as an oxidant", "ClO⁻, as an oxidant"], "about": "The products' complex is the lowest oxidised form that was found, which may lie further steps beyond the last saddle."}, {"for": ["ClO⁻, as an oxidant"], "about": "The search sought only the transfer of the oxidant's O, and not of its Cl, which may be much faster."}], "members": [{"member": "water", "ωB97M-V": 195.6, "PBE0-D3(BJ)": 194.1, "r²SCAN-D4": 195.5, "LC-ωPBE-D3(BJ)": 207.3, "CCSD(T)": 213.7, "ωB97M-V in C-PCM": 210.5}, {"member": "OH⁻", "ωB97M-V": 112.9, "PBE0-D3(BJ)": 113.7, "r²SCAN-D4": 115.6, "LC-ωPBE-D3(BJ)": 128.0, "CCSD(T)": 123.3, "ωB97M-V in C-PCM": 108.7}, {"member": "H₃O⁺ (hydrolysis)", "ωB97M-V": 203.7, "PBE0-D3(BJ)": 195.3, "r²SCAN-D4": 187.7, "LC-ωPBE-D3(BJ)": 209.6, "CCSD(T)": 215.3, "ωB97M-V in C-PCM": 208.0}, {"member": "HF", "ωB97M-V": 169.6, "PBE0-D3(BJ)": 168.1, "r²SCAN-D4": 166.6, "LC-ωPBE-D3(BJ)": 177.5, "CCSD(T)": 186.8, "ωB97M-V in C-PCM": 185.1}, {"member": "F⁻", "ωB97M-V": 162.4, "PBE0-D3(BJ)": 163.5, "r²SCAN-D4": 164.2, "LC-ωPBE-D3(BJ)": 180.2, "CCSD(T)": 181.6, "ωB97M-V in C-PCM": 159.3}, {"member": "HF₂⁻", "ωB97M-V": 171.7, "PBE0-D3(BJ)": 170.7, "r²SCAN-D4": 165.9, "LC-ωPBE-D3(BJ)": 185.6, "CCSD(T)": 188.5, "ωB97M-V in C-PCM": 170.9}, {"member": "HF with H₃O⁺", "ωB97M-V": 190.7, "PBE0-D3(BJ)": 186.5, "r²SCAN-D4": 182.5, "LC-ωPBE-D3(BJ)": 199.2, "CCSD(T)": 206.1, "ωB97M-V in C-PCM": 208.7}, {"member": "F⁻ with NH₄⁺", "ωB97M-V": 175.2, "PBE0-D3(BJ)": 177.1, "r²SCAN-D4": 180.3, "LC-ωPBE-D3(BJ)": 194.2, "CCSD(T)": 190.4, "ωB97M-V in C-PCM": 178.9}, {"member": "HF₂⁻ with NH₄⁺", "ωB97M-V": 161.5, "PBE0-D3(BJ)": 163.0, "r²SCAN-D4": 158.0, "LC-ωPBE-D3(BJ)": 172.0, "ωB97M-V in C-PCM": 170.5}, {"member": "water, helped by H₃PO₄", "ωB97M-V": 194.0, "PBE0-D3(BJ)": 185.2, "r²SCAN-D4": 179.5, "LC-ωPBE-D3(BJ)": 198.1, "ωB97M-V in C-PCM": 203.8}, {"member": "water, helped by NH₃", "ωB97M-V": 150.2, "PBE0-D3(BJ)": 149.4, "r²SCAN-D4": 151.3, "LC-ωPBE-D3(BJ)": 161.4, "ωB97M-V in C-PCM": 156.6}, {"member": "OH⁻ with N(CH₃)₄⁺", "ωB97M-V": 108.3, "PBE0-D3(BJ)": 104.7, "r²SCAN-D4": 109.9, "LC-ωPBE-D3(BJ)": 116.9, "ωB97M-V in C-PCM": 100.8}, {"member": "NH₂O⁻", "ωB97M-V": 127.7, "PBE0-D3(BJ)": 128.7, "r²SCAN-D4": 123.3, "LC-ωPBE-D3(BJ)": 138.0, "CCSD(T)": 139.5, "ωB97M-V in C-PCM": 129.1}, {"member": "H₂O₂, as an oxidant", "ωB97M-V": 137.8, "PBE0-D3(BJ)": 121.7, "r²SCAN-D4": 89.3, "LC-ωPBE-D3(BJ)": 157.1, "CCSD(T)": 142.2, "ωB97M-V in C-PCM": 141.8}, {"member": "HO₂⁻, as an oxidant", "ωB97M-V": 60.6, "PBE0-D3(BJ)": 53.6, "r²SCAN-D4": 42.9, "LC-ωPBE-D3(BJ)": 85.0, "CCSD(T)": 52.1, "ωB97M-V in C-PCM": 47.9}, {"member": "peracetic acid, as an oxidant", "ωB97M-V": 113.8, "PBE0-D3(BJ)": 100.3, "r²SCAN-D4": 72.4, "LC-ωPBE-D3(BJ)": 131.8, "ωB97M-V in C-PCM": 129.2}, {"member": "H₂O₂ with HF, as an oxidant", "ωB97M-V": 128.4, "PBE0-D3(BJ)": 113.6, "LC-ωPBE-D3(BJ)": 145.0, "ωB97M-V in C-PCM": 138.4}, {"member": "H₂O₂ with F⁻, as an oxidant", "ωB97M-V": 113.4, "PBE0-D3(BJ)": 110.4, "r²SCAN-D4": 77.3, "LC-ωPBE-D3(BJ)": 155.6, "ωB97M-V in C-PCM": 100.3}, {"member": "H₂O₂ with NH₃, as an oxidant", "ωB97M-V": 82.6, "PBE0-D3(BJ)": 73.8, "r²SCAN-D4": 54.0, "LC-ωPBE-D3(BJ)": 103.0, "ωB97M-V in C-PCM": 83.9}, {"member": "H₂O₂ with HCl, as an oxidant", "ωB97M-V": 136.9, "PBE0-D3(BJ)": 130.2, "LC-ωPBE-D3(BJ)": 152.9, "ωB97M-V in C-PCM": 143.3}, {"member": "peracetic acid with HF, as an oxidant", "ωB97M-V": 120.3, "PBE0-D3(BJ)": 104.1, "r²SCAN-D4": 74.6, "LC-ωPBE-D3(BJ)": 138.0, "ωB97M-V in C-PCM": 132.5}, {"member": "H₂SO₅, as an oxidant", "ωB97M-V": 131.5, "PBE0-D3(BJ)": 114.9, "r²SCAN-D4": 87.9, "LC-ωPBE-D3(BJ)": 145.5, "ωB97M-V in C-PCM": 151.4}, {"member": "ClO⁻, as an oxidant", "ωB97M-V": 61.9, "PBE0-D3(BJ)": 54.0, "r²SCAN-D4": 31.8, "LC-ωPBE-D3(BJ)": 84.2, "CCSD(T)": 59.8, "ωB97M-V in C-PCM": 58.8}]}, {"quantity": "the free energy of the whole reaction with the neutral reagent, between separate molecules with no explicit water at 25 °C, in kJ/mol", "methods_and_checks": ["Each cluster is a free molecule, whose name gives the bond that breaks after a dash, or as atoms 1 and 2 of its SMILES, and one step's rate isn't a film's etch rate. The functionals' values are def2-TZVPD single points by PySCF 2.15.1, in SMD water unless another continuum is named, on B3LYP-D4's structures, which a learned potential proposed, and with B3LYP-D4's vibrations. Any CCSD(T) is Psi4 1.11's DLPNO, with MP2's correction to the basis limit and ωB97M-V's solvation. The separate reactants are the cluster alone, and the etchant with its waters, each at 1 mol/L but for water, which is pure.", "Against eight measured equilibria, ωB97M-V's net reactions are 28 kJ/mol (109%) too favourable for the four in which HF replaces a borate's OH, and 6 (47%) off on average for the rest.", {"for": ["HF"], "about": "Against the NBS tables (Wagman et al., J. Phys. Chem. Ref. Data 11, Suppl. 2, 1982), ωB97M-V in SMD hydrates a lone HF 14 kJ/mol (43%) too weakly, and a water 4 kJ/mol (16%) too strongly, which by itself makes the side with HF too high."}], "members": [{"member": "water", "ωB97M-V": -11.3, "PBE0-D3(BJ)": 3.7, "r²SCAN-D4": -5.9, "LC-ωPBE-D3(BJ)": -3.1, "CCSD(T)": -4.5, "ωB97M-V in C-PCM": -10.2}, {"member": "HF", "ωB97M-V": -43.1, "PBE0-D3(BJ)": -25.7, "r²SCAN-D4": -37.9, "LC-ωPBE-D3(BJ)": -34.5, "CCSD(T)": -32.4, "ωB97M-V in C-PCM": -38.1}, {"member": "H₂O₂, as an oxidant", "ωB97M-V": -427.3, "PBE0-D3(BJ)": -405.8, "r²SCAN-D4": -416.5, "LC-ωPBE-D3(BJ)": -420.4, "CCSD(T)": -434.1, "ωB97M-V in C-PCM": -424.4}, {"member": "peracetic acid, as an oxidant", "ωB97M-V": -430.6, "PBE0-D3(BJ)": -406.8, "r²SCAN-D4": -410.4, "LC-ωPBE-D3(BJ)": -424.8, "CCSD(T)": -434.7, "ωB97M-V in C-PCM": -425.8}, {"member": "H₂SO₅, as an oxidant", "ωB97M-V": -449.5, "PBE0-D3(BJ)": -427.8, "r²SCAN-D4": -431.1, "LC-ωPBE-D3(BJ)": -446.1, "CCSD(T)": -453.9, "ωB97M-V in C-PCM": -445.6}], "agreement": {"margin": 4.0, "all methods": {"on_each_member's_sign": {"agree": 4, "disagree": 0, "too_close_to_tell": 1}, "on_each_pair's_order": {"agree": 9, "disagree": 1}}, "PBE0-D3(BJ) against ωB97M-V": {"on_each_member's_sign": {"agree": 4, "disagree": 0, "too_close_to_tell": 1}, "on_each_pair's_order": {"agree": 9, "disagree": 0, "too_close_to_tell": 1}, "mean_difference": 19.9, "mean_absolute_difference_as_percent_of_the_mean_size": 7.3, "mean_absolute_difference_in_changes_between_members_as_percent_of_their_mean_size": 1.7}, "r²SCAN-D4 against ωB97M-V": {"on_each_member's_sign": {"agree": 5, "disagree": 0}, "on_each_pair's_order": {"agree": 9, "disagree": 0, "too_close_to_tell": 1}, "mean_difference": 12.0, "mean_absolute_difference_as_percent_of_the_mean_size": 4.4, "mean_absolute_difference_in_changes_between_members_as_percent_of_their_mean_size": 3.4}, "LC-ωPBE-D3(BJ) against ωB97M-V": {"on_each_member's_sign": {"agree": 4, "disagree": 0, "too_close_to_tell": 1}, "on_each_pair's_order": {"agree": 9, "disagree": 0, "too_close_to_tell": 1}, "mean_difference": 6.58, "mean_absolute_difference_as_percent_of_the_mean_size": 2.4, "mean_absolute_difference_in_changes_between_members_as_percent_of_their_mean_size": 1.0}, "CCSD(T) against ωB97M-V": {"on_each_member's_sign": {"agree": 5, "disagree": 0}, "on_each_pair's_order": {"agree": 9, "disagree": 0, "too_close_to_tell": 1}, "mean_difference": 0.44, "mean_absolute_difference_as_percent_of_the_mean_size": 2.4, "mean_absolute_difference_in_changes_between_members_as_percent_of_their_mean_size": 3.7}, "ωB97M-V in C-PCM against ωB97M-V": {"on_each_member's_sign": {"agree": 5, "disagree": 0}, "on_each_pair's_order": {"agree": 9, "disagree": 0, "too_close_to_tell": 1}, "mean_difference": 3.54, "mean_absolute_difference_as_percent_of_the_mean_size": 1.3, "mean_absolute_difference_in_changes_between_members_as_percent_of_their_mean_size": 0.8}}}]}